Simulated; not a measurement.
{"property": "capture of carriers at a defect's level", "host": "zinc-blende GaAs", "formula": "GaAs", "space_group": "F-43m", "defect": "Mg on a site of Ga next to a vacancy of As", "symbol": "Mg_Ga–v_As", "level": "(+2/+1)", "series": ["Capture at the levels of Mg_Ga–v_As in zinc-blende GaAs", "Capture at the (+2/+1) level of Mg_Ga in zinc-blende GaAs, alone and with a neighbouring defect", "Capture at the (+2/+1) level of v_As in zinc-blende GaAs, alone and with a neighbouring defect"], "method": "Every value is calculated by DFT, and not measured, in our plane-wave PAW DFT code. Each is under its method's name: the screened hybrid HSE06; DD-r²SCAN, which is r²SCAN with a share of 1/ε∞ = 0.086 of unscreened exact exchange; the middle-range hybrid HISS; or plain r²SCAN, whose gap is too narrow. The cell has 216 sites, on r²SCAN's lattice, with one mean-value k-point and smooth cutoffs centred on 300 eV (HSE06 and HISS) and 360 eV (DD-r²SCAN and r²SCAN). The defect's runs and the band edges take large frozen cores for As. Each charge's start came from a search of many sites, shapes and spins in r²SCAN and HSE06, on an earlier build. HSE06 relaxed those starts. To find two states that a downhill path joins, one charge's structure is then given the other charge and relaxed. Each method relaxed both states at those spins, and followed each along the line through the minima, with closed shells kept unpolarised. Lower electronic states were searched for at both minima's structures, and not at the other points. The points take a looser SCF tolerance than the default, which moved a test's energy by under 0.2 meV. Where the carrier leaves its orbital on the defect, the difference of the two curves is extended as a straight line. Levels have Kumagai and Oba's correction (Phys. Rev. B 89, 195205), and count from that method's own band edges. The ions beyond the cell are added, as a second vibration that a point charge displaces, to the relaxation energies, Huang–Rhys factors, light, barriers and cross-sections. Cross-sections follow Alkauskas, Yan and Van de Walle (Phys. Rev. B 90, 075202), on each method's anharmonic curves. All take HSE06's electron–phonon coupling with the bands within 26 meV of the edge, uncorrected for the cell's charge, and a point charge's Sommerfeld factor at HSE06's harmonic mean mass. That analysis is by our own code. There is no spin–orbit coupling, dispersion term, vibrational entropy or narrowing of the gap by vibrations.", "lab_check": {"result": "This kind missed most of the marks that were set before it was compared with measurements. Only its levels passed. The figures are HSE06's, mostly for Si, Ge and GaN, and no gate oxide or silicon nitride was checked.", "levels": "Passed in HSE06 and DD-r²SCAN, and missed in the other two. 55 of 57 were found, and missed by 0.13 eV on average (10% of the gap), and by up to 0.67. DD-r²SCAN's missed by 0.13, HISS's by 0.18 and r²SCAN's by 0.28. Differences within a host missed by 0.14 eV, which is 90% of their mean size, though those over 0.2 eV had the right sign in 93% of pairs. The only three in oxides (Ga₂O₃ and ZnO) were all about 0.4 eV too shallow (34 to 71% of their depth). HSE06's gaps of GaN and AlN are 8% too narrow, and the other hybrids' 5 to 16% too wide. Oxides' gaps may be further off.", "relaxation_energies": "Missed. 20 were too large by 0.17 eV on average (53% of the measured mean), as an offset and not a factor, and the other hybrids' were larger still. In GaN about 0.07 eV of that comes from how the measured ones are defined. Changes within a host were good to 28%, and those over 0.1 eV had the right sign in 96% of pairs. Ten phonon energies were 37% too low, largely as they leave out the ions beyond the cell.", "light": "Missed. All 16 energies were too low, by 0.45 eV on average (17%; DD-r²SCAN's missed by 12% and HISS's by 11%) and by up to 1.3 in ZnO, though changes over 0.2 eV within a host all had the right sign. Ten widths in GaN were within 11% on average, but their order was unreliable.", "cross_sections": "Missed badly. 30 of 44 got a value. The 16 that release under three times their relaxation energy were off by a median factor of 10, and by up to 10⁵. The other 14 were off by a median factor of about 6,000, and by up to 10¹⁰ or more, nearly all too low, as were all 7 at attractive centres.", "barriers": "Missed. The cross-sections' own had a value for only 11, which missed by 0.02 eV on average, or as much as their size. Of the 16 classical barriers on the curves, 8 were under 0.1 eV, and the rest were 0.12 to 2.3 eV. So a high barrier or a small cross-section here doesn't show that the real capture is slow."}, "known_error": "A random sample, of 69 levels of 25 defects, was repeated in HSE06 in a cell about twice as large, at one k-point. In gaps over 2 eV the levels moved by 0.3% of the gap on average, the relaxation energies by 1.5% of their mean and the barriers by 5% of theirs. In narrower gaps those were 1.3%, 7% and 27%, the last mostly in a few cases. Cross-sections typically moved under twofold, but at worst by over 10⁵ (in Ge). By the later, fuller set of those repeats, about one in nine distances between the minima, and one in seven Huang–Rhys factors, moved by 10% or more. Searching 26 crossings in all coordinates changed their barriers by about 20% of their mean, and lowered 5 by over 0.1 eV. In a small cell, VASP's HSE06 repeated 172 sums of the two relaxation energies to 0.3% of their mean in the wider gaps, and to 0.5% in the narrower. In one more it ended in another electronic state, and was 55% higher. A barrier that rests on an extended curve is rough. Searching 61 defects again, with three times the random moves, found a lower state at 7 of their 183 stable charges (4%).", "definitions": "Q is the mass-weighted distance along the straight line from the higher charge's minimum (x = 0) to the lower's (x = 1). A charge's relaxation energy is its energy at the other's structure above its own minimum. Its phonon energy is from the cell's curvature along Q about that minimum, and its Huang–Rhys factor counts the phonons in its relaxation. A barrier on the curves is the least classical energy at which the two states meet, with the carrier at its band's edge. Tunnelling or a crossing off the line can make a real activation energy far lower, and a repulsive centre's field adds to it. Marcus's is (released − λ)²/4λ, for the mean relaxation energy λ, where the two are within twofold. A capture is inverted if it releases more than the final charge's relaxation energy. Light's energies are vertical ones, between the level and that band's edge. They're given where they lie in the gap and both charges keep the carrier on the defect, and don't show that it glows. A width is at half height, for a Gaussian. It takes one vibration along the line for all those in the cell, and so is narrower than they would give wherever soft and stiff ones both take part. A cross-section is for direct capture by many phonons alone, into one final structure, and is the coefficient over √(3kT/m), with the density-of-states mass. It leaves out capture through excited or hydrogen-like states, other vibrations, Auger capture and light, so a real one can be far larger. The carrier is taken to be in its band, though many oxides trap holes by themselves. A host's atom between the sites, with an empty site beside it, has sometimes just swung aside by about 1 Å, with its bonds whole. A small v is a vacancy.", "notes_with_values_in_HSE06_unless_they_name_another_method": ["Some of these results are doubtful; see the notes after them."], "band_gap_eV": {"HSE06": 1.35, "DD-r²SCAN": 1.35, "HISS": 1.72, "r²SCAN": 0.96}, "level_above_valence_band_eV": {"HSE06": 0.32, "DD-r²SCAN": 0.29, "HISS": 0.55, "r²SCAN": 0.04}, "distance_between_the_minima_u½Å": {"HSE06": 5.5, "DD-r²SCAN": 5.25, "HISS": 4.87, "r²SCAN": 5.41}, "longest_move_of_an_atom_Å": {"HSE06": 0.52, "DD-r²SCAN": 0.48, "HISS": 0.43, "r²SCAN": 0.49}, "part_of_each_relaxation_energy_from_ions_beyond_the_cell_eV": 0.01, "states": [{"charge": 2, "net_spin_μB": 0, "structure_in_HSE06": "One Mg lies 0.30 Å from a 4-fold site of Ga, with 3 As at 2.49 Å. A 4-fold site of As is empty, 2.76 Å from the Mg.", "relaxation_energy_eV": {"HSE06": 0.54, "DD-r²SCAN": 0.51, "HISS": 0.52, "r²SCAN": 0.48}, "phonon_energy_meV": {"HSE06": 12, "DD-r²SCAN": 12, "HISS": 13, "r²SCAN": 12}, "Huang_Rhys_factor": {"HSE06": 43.0, "DD-r²SCAN": 40.0, "HISS": 38.0, "r²SCAN": 39.0}}, {"charge": 1, "net_spin_μB": 1, "structure_in_HSE06": "One Mg lies on a 4-fold site of Ga, with 3 As at 2.55 Å. A 4-fold site of As is empty, 2.24 Å from the Mg.", "relaxation_energy_eV": {"HSE06": 0.46, "DD-r²SCAN": 0.44, "HISS": 0.42, "r²SCAN": 0.43}, "phonon_energy_meV": {"HSE06": 12, "DD-r²SCAN": 12, "HISS": 13, "r²SCAN": 12}, "Huang_Rhys_factor": {"HSE06": 37.0, "DD-r²SCAN": 35.0, "HISS": 32.0, "r²SCAN": 37.0}}], "electron_capture": {"reaction": "Mg_Ga–v_As(+2) + e⁻ → Mg_Ga–v_As(+1)", "centre": "attractive", "energy_released_eV": {"HSE06": 1.03, "DD-r²SCAN": 1.06, "HISS": 1.16, "r²SCAN": 0.91}, "barrier_rests_on_an_extended_curve_in": "HSE06, DD-r²SCAN, HISS and r²SCAN", "barrier_on_the_curves_eV": {"HSE06": "0.2 to 0.9, by where the extension begins", "DD-r²SCAN": "0.2 to 1.0, by where the extension begins", "HISS": "0.5 to 1.7, by where the extension begins", "r²SCAN": "0.2 to 0.5, by where the extension begins"}, "Marcus's_barrier_eV": {"HSE06": 0.14, "DD-r²SCAN": 0.18, "HISS": 0.26, "r²SCAN": 0.11}, "emitted_light_eV": {"HSE06": 0.57, "DD-r²SCAN": 0.62, "HISS": 0.75, "r²SCAN": 0.48}, "its_width_at_0_K_eV": {"HSE06": 0.15, "DD-r²SCAN": 0.15, "HISS": 0.15, "r²SCAN": 0.15}, "absorbed_light_that_frees_the_carrier_eV": {"HISS": 1.68}, "no_cross_section": "The curves give none."}, "hole_capture": {"reaction": "Mg_Ga–v_As(+1) + h⁺ → Mg_Ga–v_As(+2)", "centre": "repulsive", "energy_released_eV": {"HSE06": 0.32, "DD-r²SCAN": 0.29, "HISS": 0.55, "r²SCAN": 0.04}, "barrier_rests_on_an_extended_curve_in": "HISS", "barrier_on_the_curves_eV": {"HSE06": 0.02, "DD-r²SCAN": 0.02, "HISS": 0.0, "r²SCAN": 0.1}, "Marcus's_barrier_eV": {"HSE06": 0.02, "DD-r²SCAN": 0.02, "HISS": 0.0, "r²SCAN": 0.09}, "absorbed_light_that_frees_the_carrier_eV": {"HSE06": 0.78, "DD-r²SCAN": 0.73, "HISS": 0.97, "r²SCAN": 0.48}, "direct_multiphonon_cross_section_at_300_K_cm²": {"HSE06": 4.1e-17, "DD-r²SCAN": 3.4e-17, "HISS": 1.2e-16, "r²SCAN": 9.4e-19}, "its_range_among_the_hybrids_in_decades": 0.5, "in_HSE06": {"coupling_eV_per_u½Å": 0.0023, "coupling_taken_at": "Mg_Ga–v_As(+2)", "Sommerfeld_factor_at_300_K": 0.13, "coefficient_at_300_K_cm³_per_s": 6.3e-10, "cross_section_cm²": {"150 K": 1.7e-17, "450 K": 5.2e-17}, "its_activation_energy_near_300_K_eV": 0.02}}, "agreement_between_methods": {"the_level_lies": {"in the gap's lower half": "HSE06, DD-r²SCAN, HISS and r²SCAN"}, "the_electron's_capture_is": {"inverted": "HSE06, DD-r²SCAN, HISS and r²SCAN"}, "the_hole's_capture_is": {"not inverted": "HSE06, DD-r²SCAN and r²SCAN", "inverted": "HISS"}, "range_of_λ_among_the_hybrids_as_percent_of_its_mean": 6}, "atoms_in_HSE06": {"orbital_that_takes_the_carrier": "By Löwdin's projections at x = 0.4 and one k-point, which can make like atoms differ, it has 21% on Ga1 (mostly p), 20% on Ga2 (mostly p) and 20% on Ga3 (mostly p), and 11% on the half of the atoms that is furthest from the defect.", "bonds_and_near_distances_that_change_most_Å_from_+2_to_+1": ["Ga1–Mg1 4.691 → 4.036", "Ga3–Mg1 4.693 → 4.047", "Ga2–Mg1 4.691 → 4.046", "As1–Mg1 2.490 → 2.549", "As3–Mg1 2.490 → 2.549", "As2–Mg1 2.490 → 2.549", "As4–Ga1 2.393 → 2.418", "As5–Ga1 2.393 → 2.418", "Ga3–As6 2.393 → 2.417"], "shortest_distances_between_a_vacancy's_neighbours_Å": ["Ga–Mg 4.69 → 4.04 (4.01 in the perfect crystal)", "Ga–Mg 4.69 → 4.05 (4.01 in the perfect crystal)", "Ga–Mg 4.69 → 4.05 (4.01 in the perfect crystal)", "Ga–Ga 4.91 → 4.43 (4.01 in the perfect crystal)", "Ga–Ga 4.92 → 4.43 (4.01 in the perfect crystal)", "Ga–Ga 4.92 → 4.44 (4.01 in the perfect crystal)"], "columns": "atom | place at x = 0, in Å from the defect's middle | move to x = 1, in Å | moments at x = 0 and 1, in μB | Bader charges likewise", "nearest_atoms": ["Mg1 | 0.80 -0.80 0.80 | -0.30 0.30 -0.30 | 0.00 0.13 | 1.53 1.43", "As1 | 2.08 -2.08 -0.90 | -0.05 0.05 0.06 | 0.00 0.01 | -1.12 -1.07", "As2 | -0.90 -2.08 2.08 | 0.06 0.05 -0.05 | 0.00 0.01 | -1.12 -1.07", "As3 | 2.08 0.90 2.08 | -0.05 -0.06 -0.05 | 0.00 0.01 | -1.12 -1.07", "Ga1 | -2.52 2.52 0.96 | 0.17 -0.17 -0.18 | 0.00 0.16 | 0.74 0.62", "Ga2 | -2.52 -0.96 -2.52 | 0.16 0.17 0.16 | 0.00 0.15 | 0.74 0.63", "Ga3 | 0.96 2.52 -2.52 | -0.17 -0.16 0.17 | 0.00 0.15 | 0.74 0.63", "As4 | -3.66 0.74 2.08 | 0.03 0.01 -0.02 | 0.00 0.02 | -0.80 -0.80", "As5 | -0.74 3.66 2.08 | -0.01 -0.03 -0.02 | 0.00 0.02 | -0.80 -0.80", "As6 | 2.09 0.75 -3.66 | -0.02 0.01 0.03 | 0.00 0.02 | -0.80 -0.80"]}, "curves_in_HSE06": {"columns": "x | Q in u½Å | the cell's energy in eV above its own minimum, of Mg_Ga–v_As(+2) | of Mg_Ga–v_As(+1). Brackets mark a point that the curve leaves out, as one charge's electrons are changing their state there or before it, and a dash one that wasn't obtained.", "points": ["-2.10 | -11.56 | 2.607 | –", "-1.57 | -8.61 | 1.412 | –", "-1.04 | -5.73 | 0.609 | (1.356)", "-0.51 | -2.80 | 0.143 | (0.865)", "0.00 | 0.00 | 0.000 | 0.443", "0.20 | 1.10 | 0.021 | 0.298", "0.40 | 2.20 | 0.085 | 0.175", "0.60 | 3.30 | 0.192 | 0.080", "0.80 | 4.40 | 0.338 | 0.021", "1.00 | 5.50 | 0.523 | 0.000", "1.52 | 8.38 | (0.980) | 0.152", "2.04 | 11.21 | – | (0.247)", "2.62 | 14.41 | – | (0.649)", "3.20 | 17.60 | – | (1.849)"]}, "host_crystal": {"primitive_cell_Å": ["2.8340 -2.8341 0.0000", "-2.8340 0.0000 -2.8340", "2.8340 2.8341 0.0000"], "supercell_matrix": [[3, 6, 3], [3, 0, 3], [3, 0, -3]], "nearest_image_Å": 17, "means_over_directions_in_r²SCAN": {"optical_permittivity": 11.67, "static_permittivity": 13.6, "mean_longitudinal_optical_phonon_meV": 36}, "masses_of_one_band_and_valley_in_HSE06": {"electron": {"density_of_states": 0.061, "harmonic_mean": 0.061}, "hole": {"density_of_states": 0.58, "harmonic_mean": 0.13}}}, "notes_on_the_results": {"notes_with_values_in_HSE06_unless_they_name_another_method": ["At the other charge's structure Mg_Ga–v_As(+2) has a lower electronic state than the one whose values are given: by 0.06 eV in r²SCAN (net spin 2 μB).", "Mg_Ga–v_As(+1) is never the lowest charge (a negative U), by at least 0.15 eV: +2 and 0 are equal at 0.17 eV from the valence band's edge.", "In HSE06, DD-r²SCAN and r²SCAN the range of the electron's barrier includes an extension from a point at which two orbitals seem to mix, which tends to be too high.", "In this host bonds that should be equal can come out slightly unequal. "]}, "run_times": ["HSE06 relaxation and search for lower electronic states in our DFT code, 3 runs (215 atoms): 30 to 36 s each on one H100.", "HSE06 in our DFT code: both charges' relaxations, the points of both curves, and the searches for lower electronic states (215 atoms): 218 s on one H100.", "HSE06 relaxation of the perfect supercell, and band edges in the primitive cell, in our DFT code (216 atoms): 13 s on one H200.", "HSE06 electron–phonon couplings with the band edges in our DFT code (215 atoms): 175 s on one H100.", "DD-r²SCAN in our DFT code: both charges' relaxations, the points of both curves, and the searches for lower electronic states (215 atoms): 285 s on one H100.", "DD-r²SCAN relaxation of the perfect supercell, and band edges in the primitive cell, in our DFT code (216 atoms): 17 s on one H100.", "HISS in our DFT code: both charges' relaxations, the points of both curves, and the searches for lower electronic states (215 atoms): 255 s on one H100.", "HISS relaxation of the perfect supercell, and band edges in the primitive cell, in our DFT code (216 atoms): 24 s on one H100.", "r²SCAN in our DFT code: both charges' relaxations, the points of both curves, and the searches for lower electronic states (215 atoms): 2,664 s on 32 vCPUs (AMD EPYC 9755).", "r²SCAN relaxation of the perfect supercell, and band edges in the primitive cell, in our DFT code (216 atoms): 34 s on 32 vCPUs (AMD EPYC)."]}